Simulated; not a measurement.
{"series": "Se replaced by S (1/16 for each (1×1) cell), on bare (0001) faces of the class: layered", "what_changes": "the material, and with it the slab's cell and thickness", "about": "These values are gathered from the members' own records, and the series may have further members that aren't given here. A pair of members is compared in the methods that have both. The methods disagree on it if two put it in opposite orders, each by more than any stated margin, and it's otherwise too close to tell if one is within that margin. Signs are counted likewise. A percentage is null where the mean size is within the margin. Agreement between methods doesn't show that they're right.", "quantities": [{"quantity": "the mean energy of Se(surface) + H₂S(g) → S(surface) + H₂Se(g), in eV", "methods_and_checks": ["r²SCAN+rVV10, on the lowest structures that a search on learned potentials and DFT's relaxations found. A mean or a change counts from the starting surface. RPBE, rev-vdW-DF2 and HSE06 are single points on the r²SCAN+rVV10 structures and lattice, and of those only rev-vdW-DF2 has dispersion. The cell keeps the untreated lattice, so a modified layer can be strained. Energies have no zero-point, thermal or spin–orbit terms, and none is a barrier. These values haven't been checked against measurements."], "members": [{"member": "a monolayer of MoSe₂, at 0.7 per nm²", "note": "The added atoms lie on the surface, and break none of its back bonds.", "r²SCAN+rVV10": 0.15, "RPBE": 0.08, "rev-vdW-DF2": 0.1, "HSE06": 0.18}, {"member": "a monolayer of WSe₂, at 0.7 per nm²", "note": "The added atoms lie on the surface, and break none of its back bonds.", "r²SCAN+rVV10": 0.05, "RPBE": -0.01, "rev-vdW-DF2": 0.01, "HSE06": 0.07}], "agreement": {"margin": 0.03, "all methods": {"on_each_member's_sign": {"agree": 1, "disagree": 0, "too_close_to_tell": 1}, "on_each_pair's_order": {"agree": 1, "disagree": 0}}, "RPBE against r²SCAN+rVV10": {"on_each_member's_sign": {"agree": 1, "disagree": 0, "too_close_to_tell": 1}, "on_each_pair's_order": {"agree": 1, "disagree": 0}, "mean_difference": -0.065, "mean_absolute_difference_as_percent_of_the_mean_size": 65.0, "mean_absolute_difference_in_changes_between_members_as_percent_of_their_mean_size": 10.0}, "rev-vdW-DF2 against r²SCAN+rVV10": {"on_each_member's_sign": {"agree": 1, "disagree": 0, "too_close_to_tell": 1}, "on_each_pair's_order": {"agree": 1, "disagree": 0}, "mean_difference": -0.045, "mean_absolute_difference_as_percent_of_the_mean_size": 45.0, "mean_absolute_difference_in_changes_between_members_as_percent_of_their_mean_size": 10.0}, "HSE06 against r²SCAN+rVV10": {"on_each_member's_sign": {"agree": 2, "disagree": 0}, "on_each_pair's_order": {"agree": 1, "disagree": 0}, "mean_difference": 0.025, "mean_absolute_difference_as_percent_of_the_mean_size": 25.0, "mean_absolute_difference_in_changes_between_members_as_percent_of_their_mean_size": 10.0}}}, {"quantity": "the rise of the vacuum level over the slab's inside, in eV", "methods_and_checks": ["r²SCAN+rVV10, on the lowest structures that a search on learned potentials and DFT's relaxations found. A mean or a change counts from the starting surface. RPBE, rev-vdW-DF2 and HSE06 are single points on the r²SCAN+rVV10 structures and lattice, and of those only rev-vdW-DF2 has dispersion. The cell keeps the untreated lattice, so a modified layer can be strained. Energies have no zero-point, thermal or spin–orbit terms, and none is a barrier. These values haven't been checked against measurements."], "members": [{"member": "a monolayer of MoSe₂, at 0.7 per nm²", "r²SCAN+rVV10": 0.04, "RPBE": 0.04, "rev-vdW-DF2": 0.04, "HSE06": 0.04}, {"member": "a monolayer of WSe₂, at 0.7 per nm²", "r²SCAN+rVV10": 0.04, "RPBE": 0.04, "rev-vdW-DF2": 0.04, "HSE06": 0.04}], "agreement": {"margin": 0.03, "all methods": {"on_each_member's_sign": {"agree": 2, "disagree": 0}, "on_each_pair's_order": {"agree": 0, "disagree": 0, "too_close_to_tell": 1}}, "RPBE against r²SCAN+rVV10": {"on_each_member's_sign": {"agree": 2, "disagree": 0}, "on_each_pair's_order": {"agree": 0, "disagree": 0, "too_close_to_tell": 1}, "mean_difference": 0.0, "mean_absolute_difference_as_percent_of_the_mean_size": 0.0, "mean_absolute_difference_in_changes_between_members_as_percent_of_their_mean_size": null}, "rev-vdW-DF2 against r²SCAN+rVV10": {"on_each_member's_sign": {"agree": 2, "disagree": 0}, "on_each_pair's_order": {"agree": 0, "disagree": 0, "too_close_to_tell": 1}, "mean_difference": 0.0, "mean_absolute_difference_as_percent_of_the_mean_size": 0.0, "mean_absolute_difference_in_changes_between_members_as_percent_of_their_mean_size": null}, "HSE06 against r²SCAN+rVV10": {"on_each_member's_sign": {"agree": 2, "disagree": 0}, "on_each_pair's_order": {"agree": 0, "disagree": 0, "too_close_to_tell": 1}, "mean_difference": 0.0, "mean_absolute_difference_as_percent_of_the_mean_size": 0.0, "mean_absolute_difference_in_changes_between_members_as_percent_of_their_mean_size": null}}}]}